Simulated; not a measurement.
{"formula": "TiNb2Sn", "space_group": "Ama2", "property": "relaxed structure and formation energy", "method": {"name": "r²SCAN", "program": "dft", "known_error": "On alloys and other crystals with few anions or none in our tests, it missed measured formation enthalpies by 0.05 eV per atom and volumes by 1.5% on average. Its competing phases and elements may have used any of our builds. Put on one zero, their energies agreed within 0.13 meV per atom in nine of ten, but about one magnetic run in fifty ended in another state."}, "notes": ["A learned potential took the relaxation's first steps, and DFT finished it. No distortion of lower symmetry was looked for, except any that an order of spins or orbitals brings, so the crystal may be unstable against one.", "The values with spin–orbit coupling rest on a further run, with no atom moved and the spins started along c. All the others leave it out.", "The hull is built from a list of measured and predicted phases of these elements, in the same method. Most of those were relaxed by a learned potential and then loosely by DFT, which in a few left the potential's cell as it was.", "In our tests the cohesive energies of 22 transition metals missed by 0.4 eV per atom on average, and a compound carries its elements' errors in proportion.", "The states at the Fermi level are averaged over about 0.1 eV.", "A label such as Nb1 counts that element's sites, in the structure's order.", "The formation energy is relative to ω-Ti (lower in r²SCAN than its usual form), bcc Nb and grey Sn.", "Our list of phases has no other structure of this formula, so none was compared.", "r²SCAN puts grey tin, the reference for Sn, about 0.1 eV per atom too far below white tin, the metal (against the real difference in Mehl et al., arXiv:2010.07168). So a metal's formation energy can be about 0.1 eV too high for each Sn atom, as our fit to measured intermetallics also finds, with a wide scatter. That changes its energy above the hull only where elemental Sn is a competing phase."], "caution": "Some of these results are doubtful; see the notes after them.", "values": {"formation_energy_eV_per_atom": -0.255, "energy_above_hull_meV_per_atom": 37, "cohesive_energy_eV_per_atom": 5.46, "band_gap_eV": 0.0, "states_at_fermi_level_per_eV_per_atom": 1.27, "unenhanced_sommerfeld_coefficient_mJ_per_K2_per_mol_of_atoms": 2.99, "density_g_per_cm3": 7.94, "volume_Å3_per_atom": 18.42, "magnetic_order": "antiferromagnetic", "kind_of_order_is_decided_in_this_method": false, "net_moment_μB_per_formula_unit": 0.0, "formation_energy_with_spin_orbit_eV_per_atom": -0.256, "band_gap_with_spin_orbit_eV": 0.0, "states_at_fermi_level_with_spin_orbit_per_eV_per_atom": 1.27, "dimensions_of_bonding": 3, "is_polar": true, "nearest_neighbours_Å": {"Nb–Nb": 2.62, "Ti–Nb": 2.62, "Ti–Sn": 2.93}, "neighbours": {"Ti": "8 Nb (2 at 2.62 to 2.68 and 6 at 3.17 to 3.36 Å), 4 Sn (3 at 2.93 and 1 at 2.96 Å) and 2 Ti at 3.27 Å", "Nb1": "6 Nb (2 at 2.62, 2 at 3.19 and 2 at 3.28 Å, the nearest two 180° apart), 4 Sn (2 at 2.95 and 2 at 2.97 Å) and 4 Ti (2 at 3.17 and 2 at 3.36 Å)", "Nb2": "4 Ti (1 at 2.62, 1 at 2.68 and 2 at 3.20 Å), 4 Sn (2 at 2.96 and 2 at 2.97 Å) and 6 Nb (4 at 3.19 and 2 at 3.28 Å)", "Sn": "4 Ti (3 at 2.93 and 1 at 2.96 Å) and 8 Nb (2 at 2.95, 2 at 2.96 and 4 at 2.97 Å) [icosahedron]"}, "lowest_mixture_of_other_formulas": [{"formula": "Nb3Sn", "space_group": "Pm-3n", "share_of_atoms": 0.5, "formation_energy_eV_per_atom": -0.226, "structure_is_from": "the Materials Project"}, {"formula": "Ti2NbSn", "space_group": "Cmcm", "share_of_atoms": 0.5, "formation_energy_eV_per_atom": -0.358, "structure_is_from": "OQMD"}], "energy_above_that_mixture_meV_per_atom": 37}, "structure": {"cell": {"a": 5.248, "b": 7.466, "c": 7.524}, "sites": [["Ti", "4b", 0.25, 0.1304, 0], ["Nb", "4a", 0, 0, 0.3899], ["Nb", "4b", 0.25, 0.3791, 0.2566], ["Sn", "4b", 0.25, 0.2565, 0.6318]], "relaxed_in": "r²SCAN", "before_relaxation": {"source": "a calculated one from the Open Quantum Materials Database", "space_group": "Ama2", "cell": {"a": 5.29, "b": 7.475, "c": 7.485}, "sites": [["Ti", "4b", 0.25, 0.1295, 0], ["Nb", "4a", 0, 0, 0.3868], ["Nb", "4b", 0.25, 0.3784, 0.253], ["Sn", "4b", 0.25, 0.2566, 0.63]]}}, "notes_on_the_results": {"notes": ["The relaxed crystal is itself among the listed phases, one from OQMD.", "The magnetic order is undecided, since the lowest states are too close to rank with confidence. DFT often gives a metal weak moments that the real one lacks, so this one's may not be real."]}, "run_times": {"relaxation_and_ground_state": ["The learned potential PET-MAD, first guess at the structure, which DFT may not use (8 atoms): 14 s on 4 vCPUs (AMD EPYC).", "r²SCAN single point, 4 runs (8 atoms): from 19 s (54 k-points, spin-polarised) to 40 s (320 k-points, spin-polarised, light settings) on 4 vCPUs, summing to 1.7 min.", "r²SCAN single point, 9 runs (spin-polarised): from 16 s (16 atoms, 144 k-points, light settings) to 64 s (32 atoms, 160 k-points) on 16 vCPUs, summing to 5.5 min.", "r²SCAN relaxation, 2 runs (8 atoms, 250 k-points, spin-polarised, 7 steps): 30 to 34 s each on 16 vCPUs (Intel Xeon).", "r²SCAN single point, 3 runs (spin-polarised, light settings): from 52 s to 80 s (both of those: 16 atoms, 144 k-points) on 16 vCPUs, summing to 3.3 min.", "r²SCAN single point with band energies (32 atoms, 160 k-points, bands at 110 k-points, spin-polarised): 9.0 min on 16 vCPUs (Intel Xeon).", "r²SCAN single point with density of states (32 atoms, 32 k-points, 256-point k-mesh for the density of states, spin-polarised): 95 s on 16 vCPUs (Intel Xeon).", "r²SCAN+SOC single point with density of states (32 atoms, 32 k-points, 256-point k-mesh for the density of states): 3.4 min on 16 vCPUs (AMD EPYC).", "Together these used 6.5 vCPU-hours."]}}